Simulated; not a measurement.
{"series": "a proton that crosses the interface in a stack of SiO₂ on strained Si₀.₅Ge₀.₅(001)", "what_changes": "the site", "about": "These values are gathered from the members' own records, and the series may have further members that aren't given here. A pair of members is compared in the methods that have both. The methods disagree on it if two put it in opposite orders, each by more than any stated margin, and it's otherwise too close to tell if one is within that margin. Signs are counted likewise. A percentage is null where the mean size is within the margin. Agreement between methods doesn't show that they're right.", "quantities": [{"quantity": "the barrier from the start, in eV", "methods_and_checks": ["Plane-wave PAW DFT, with waves that fade out about a cutoff of 510 eV and end at 561, the one k-point (¼, ¼, ¼) and 0.01 eV of Gaussian smearing. A learned potential proposed each route, and r²SCAN and HSE06 each relaxed its ends and its elastic band, unless a member's note says otherwise. The other hybrids are single points on HSE06's path, and the other functionals on r²SCAN's. Each member has its own lowest route, so the partner atoms can differ, as well as what the series changes. A route has a start and an end. Each is this route's own local minimum, with the reactants or the products side by side, and their lowest form can lie well under it. Against 10 measured activation energies of H₂'s reaction with dangling bonds and of the H's loss, with zero-point terms, HSE06 was 0.35 eV off on average (16% of their size). That missed our marks, but beat predicting no change between like cases. The others' mean misses were: HISS 0.36 eV (17%), r²SCAN 0.39 eV (18%). At the Si and Ge of a channel, its barriers counted from H₂ in the gas were on average 0.33 eV too low (21%), and its energies to free an H atom 0.48 eV too high (18%). Some of the measured barriers count from H₂ dissolved in the oxide, which could move that first error by 0.1 eV (6%) either way. Those are all in Si, SiGe, SiC or SiO₂, and no other material's, passivant's or step's energy was checked. On SiO₂ on strained Si₀.₅Ge₀.₅(001): The disorder of so small a cell leaves a built-in field of about 0.5 V/nm in the film, in HSE06, which shifts its levels with depth."], "members": [{"member": "one of the stack's own O atoms, at O144, 0.3 Å into the Si₀.₅Ge₀.₅ from interface 1, strained Si₀.₅Ge₀.₅(001) under SiO₂", "note": "In HSE06 the path passes a well of at least 0.50 eV, so it is more than one step, and only one of its tops was climbed. In r²SCAN the path passes a well of at least 0.36 eV, so it is more than one step, and only one of its tops was climbed.", "HSE06": 1.66, "HISS": 1.87, "r²SCAN": 1.71}, {"member": "one of the stack's own O atoms, at O155, 0.5 Å into the amorphous SiO₂ from interface 2, strained Si₀.₅Ge₀.₅(001) under SiO₂", "note": "In HSE06 and r²SCAN the path passes a well of at least 0.60 eV, so it is more than one step, and only one of its tops was climbed.", "HSE06": 1.41, "HISS": 1.65, "r²SCAN": 1.37}, {"member": "one of the stack's own O atoms, at O190, 0.5 Å into the amorphous SiO₂ from interface 1, strained Si₀.₅Ge₀.₅(001) under SiO₂", "note": "In r²SCAN another route's start, with the reactants placed otherwise, lies 0.13 eV under this one's, so the barrier from there is that much higher.", "HSE06": 1.45, "HISS": 1.61, "r²SCAN": 1.47}, {"member": "one of the stack's own O atoms, at O205, 0.1 Å into the Si₀.₅Ge₀.₅ from interface 2, strained Si₀.₅Ge₀.₅(001) under SiO₂", "note": "In HSE06 the path passes a well of at least 0.59 eV, so it is more than one step, and only one of its tops was climbed. In r²SCAN the path passes a well of at least 0.57 eV, so it is more than one step, and only one of its tops was climbed.", "HSE06": 1.57, "HISS": 1.79, "r²SCAN": 1.61}], "agreement": {"margin": 0.05, "all methods": {"on_each_member's_sign": {"agree": 4, "disagree": 0}, "on_each_pair's_order": {"agree": 5, "disagree": 0, "too_close_to_tell": 1}}, "HISS against HSE06": {"on_each_member's_sign": {"agree": 4, "disagree": 0}, "on_each_pair's_order": {"agree": 5, "disagree": 0, "too_close_to_tell": 1}, "mean_difference": 0.208, "mean_absolute_difference_as_percent_of_the_mean_size": 13.6, "mean_absolute_difference_in_changes_between_members_as_percent_of_their_mean_size": 28.7}, "r²SCAN against HSE06": {"on_each_member's_sign": {"agree": 4, "disagree": 0}, "on_each_pair's_order": {"agree": 5, "disagree": 0, "too_close_to_tell": 1}, "mean_difference": 0.0175, "mean_absolute_difference_as_percent_of_the_mean_size": 2.5, "mean_absolute_difference_in_changes_between_members_as_percent_of_their_mean_size": 33.3}}}, {"quantity": "the reverse barrier, in eV", "methods_and_checks": ["Plane-wave PAW DFT, with waves that fade out about a cutoff of 510 eV and end at 561, the one k-point (¼, ¼, ¼) and 0.01 eV of Gaussian smearing. A learned potential proposed each route, and r²SCAN and HSE06 each relaxed its ends and its elastic band, unless a member's note says otherwise. The other hybrids are single points on HSE06's path, and the other functionals on r²SCAN's. Each member has its own lowest route, so the partner atoms can differ, as well as what the series changes. A route has a start and an end. Each is this route's own local minimum, with the reactants or the products side by side, and their lowest form can lie well under it. Against 10 measured activation energies of H₂'s reaction with dangling bonds and of the H's loss, with zero-point terms, HSE06 was 0.35 eV off on average (16% of their size). That missed our marks, but beat predicting no change between like cases. The others' mean misses were: HISS 0.36 eV (17%), r²SCAN 0.39 eV (18%). At the Si and Ge of a channel, its barriers counted from H₂ in the gas were on average 0.33 eV too low (21%), and its energies to free an H atom 0.48 eV too high (18%). Some of the measured barriers count from H₂ dissolved in the oxide, which could move that first error by 0.1 eV (6%) either way. Those are all in Si, SiGe, SiC or SiO₂, and no other material's, passivant's or step's energy was checked. On SiO₂ on strained Si₀.₅Ge₀.₅(001): The disorder of so small a cell leaves a built-in field of about 0.5 V/nm in the film, in HSE06, which shifts its levels with depth."], "members": [{"member": "one of the stack's own O atoms, at O144, 0.3 Å into the Si₀.₅Ge₀.₅ from interface 1, strained Si₀.₅Ge₀.₅(001) under SiO₂", "note": "In HSE06 the path passes a well of at least 0.50 eV, so it is more than one step, and only one of its tops was climbed. In r²SCAN the path passes a well of at least 0.36 eV, so it is more than one step, and only one of its tops was climbed.", "HSE06": 1.49, "HISS": 1.65, "r²SCAN": 1.41}, {"member": "one of the stack's own O atoms, at O155, 0.5 Å into the amorphous SiO₂ from interface 2, strained Si₀.₅Ge₀.₅(001) under SiO₂", "note": "In HSE06 and r²SCAN the path passes a well of at least 0.60 eV, so it is more than one step, and only one of its tops was climbed.", "HSE06": 1.18, "HISS": 1.37, "r²SCAN": 1.0}, {"member": "one of the stack's own O atoms, at O190, 0.5 Å into the amorphous SiO₂ from interface 1, strained Si₀.₅Ge₀.₅(001) under SiO₂", "note": "In r²SCAN another route's start, with the reactants placed otherwise, lies 0.13 eV under this one's, so the barrier from there is that much higher.", "HSE06": 1.35, "HISS": 1.47, "r²SCAN": 1.24}, {"member": "one of the stack's own O atoms, at O205, 0.1 Å into the Si₀.₅Ge₀.₅ from interface 2, strained Si₀.₅Ge₀.₅(001) under SiO₂", "note": "In HSE06 the path passes a well of at least 0.59 eV, so it is more than one step, and only one of its tops was climbed. In r²SCAN the path passes a well of at least 0.57 eV, so it is more than one step, and only one of its tops was climbed.", "HSE06": 1.61, "HISS": 1.77, "r²SCAN": 1.51}], "agreement": {"margin": 0.05, "all methods": {"on_each_member's_sign": {"agree": 4, "disagree": 0}, "on_each_pair's_order": {"agree": 6, "disagree": 0}}, "HISS against HSE06": {"on_each_member's_sign": {"agree": 4, "disagree": 0}, "on_each_pair's_order": {"agree": 6, "disagree": 0}, "mean_difference": 0.157, "mean_absolute_difference_as_percent_of_the_mean_size": 11.2, "mean_absolute_difference_in_changes_between_members_as_percent_of_their_mean_size": 14.7}, "r²SCAN against HSE06": {"on_each_member's_sign": {"agree": 4, "disagree": 0}, "on_each_pair's_order": {"agree": 6, "disagree": 0}, "mean_difference": -0.118, "mean_absolute_difference_as_percent_of_the_mean_size": 8.3, "mean_absolute_difference_in_changes_between_members_as_percent_of_their_mean_size": 21.7}}}, {"quantity": "the reaction energy, in eV", "methods_and_checks": ["Plane-wave PAW DFT, with waves that fade out about a cutoff of 510 eV and end at 561, the one k-point (¼, ¼, ¼) and 0.01 eV of Gaussian smearing. A learned potential proposed each route, and r²SCAN and HSE06 each relaxed its ends and its elastic band, unless a member's note says otherwise. The other hybrids are single points on HSE06's path, and the other functionals on r²SCAN's. Each member has its own lowest route, so the partner atoms can differ, as well as what the series changes. A route has a start and an end. Each is this route's own local minimum, with the reactants or the products side by side, and their lowest form can lie well under it. Against 10 measured activation energies of H₂'s reaction with dangling bonds and of the H's loss, with zero-point terms, HSE06 was 0.35 eV off on average (16% of their size). That missed our marks, but beat predicting no change between like cases. The others' mean misses were: HISS 0.36 eV (17%), r²SCAN 0.39 eV (18%). At the Si and Ge of a channel, its barriers counted from H₂ in the gas were on average 0.33 eV too low (21%), and its energies to free an H atom 0.48 eV too high (18%). Some of the measured barriers count from H₂ dissolved in the oxide, which could move that first error by 0.1 eV (6%) either way. Those are all in Si, SiGe, SiC or SiO₂, and no other material's, passivant's or step's energy was checked. On SiO₂ on strained Si₀.₅Ge₀.₅(001): The disorder of so small a cell leaves a built-in field of about 0.5 V/nm in the film, in HSE06, which shifts its levels with depth."], "members": [{"member": "one of the stack's own O atoms, at O144, 0.3 Å into the Si₀.₅Ge₀.₅ from interface 1, strained Si₀.₅Ge₀.₅(001) under SiO₂", "note": "In HSE06 the path passes a well of at least 0.50 eV, so it is more than one step, and only one of its tops was climbed. In r²SCAN the path passes a well of at least 0.36 eV, so it is more than one step, and only one of its tops was climbed.", "HSE06": 0.17, "HISS": 0.22, "r²SCAN": 0.3}, {"member": "one of the stack's own O atoms, at O155, 0.5 Å into the amorphous SiO₂ from interface 2, strained Si₀.₅Ge₀.₅(001) under SiO₂", "note": "In HSE06 and r²SCAN the path passes a well of at least 0.60 eV, so it is more than one step, and only one of its tops was climbed.", "HSE06": 0.23, "HISS": 0.29, "r²SCAN": 0.38}, {"member": "one of the stack's own O atoms, at O190, 0.5 Å into the amorphous SiO₂ from interface 1, strained Si₀.₅Ge₀.₅(001) under SiO₂", "note": "In r²SCAN another route's start, with the reactants placed otherwise, lies 0.13 eV under this one's, so the barrier from there is that much higher.", "HSE06": 0.1, "HISS": 0.14, "r²SCAN": 0.22}, {"member": "one of the stack's own O atoms, at O205, 0.1 Å into the Si₀.₅Ge₀.₅ from interface 2, strained Si₀.₅Ge₀.₅(001) under SiO₂", "note": "In HSE06 the path passes a well of at least 0.59 eV, so it is more than one step, and only one of its tops was climbed. In r²SCAN the path passes a well of at least 0.57 eV, so it is more than one step, and only one of its tops was climbed.", "HSE06": -0.04, "HISS": 0.02, "r²SCAN": 0.11}], "agreement": {"margin": 0.05, "all methods": {"on_each_member's_sign": {"agree": 3, "disagree": 0, "too_close_to_tell": 1}, "on_each_pair's_order": {"agree": 6, "disagree": 0}}, "HISS against HSE06": {"on_each_member's_sign": {"agree": 3, "disagree": 0, "too_close_to_tell": 1}, "on_each_pair's_order": {"agree": 6, "disagree": 0}, "mean_difference": 0.0525, "mean_absolute_difference_as_percent_of_the_mean_size": 38.9, "mean_absolute_difference_in_changes_between_members_as_percent_of_their_mean_size": 8.0}, "r²SCAN against HSE06": {"on_each_member's_sign": {"agree": 3, "disagree": 0, "too_close_to_tell": 1}, "on_each_pair's_order": {"agree": 6, "disagree": 0}, "mean_difference": 0.137, "mean_absolute_difference_as_percent_of_the_mean_size": 101.9, "mean_absolute_difference_in_changes_between_members_as_percent_of_their_mean_size": 12.5}}}]}